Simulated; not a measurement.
{"formula": "K5BaNbAs4", "space_group": "Cc", "property": "Bader charges", "method": {"name": "r²SCAN+rVV10, with Bader's analysis of the density", "program": "our DFT code", "known_error": "In our tests on over 100 crystals, our DFT code's and VASP's mean charges of an element differed by 0.01 e in the median, and by about 0.3 e at most, in perchlorates, where our DFT code's match a calculation with all the electrons."}, "notes": ["A Bader charge is not an oxidation state: in a salt it's usually smaller, and in an alloy it also counts how the atoms share the space.", "Our own script averages the atoms' charges, and gives any maximum of the density on a bond between two like atoms of a non-metal or metalloid to those atoms.", "The remaining notes are on the crystal's structure and ground state.", "The gap in r²SCAN+rVV10 is typically 20 to 30% too narrow, by our tests."], "values": {"mean_charges_e": {"K": 0.75, "Ba": 1.31, "Nb": 1.31, "As": -1.59}, "mean_basin_volumes_Å3": {"K": 23.9, "Ba": 30.7, "Nb": 17.4, "As": 48.4}}, "structure": {"cell": {"a": 10.315, "b": 17.973, "c": 8.068, "beta": 91.4}, "sites": [["K", "4a", 0, 0.029, 0], ["K", "4a", 0.0075, 0.3618, 0.3248], ["K", "4a", 0.2274, 0.4298, 0.7957], ["K", "4a", 0.2898, 0.0694, 0.3379], ["K", "4a", 0.2954, 0.2655, 0.5002], ["Ba", "4a", 0.2046, 0.2349, 0.0072], ["Nb", "4a", 0.0046, 0.1669, 0.609], ["As", "4a", 0.0011, 0.2988, 0.713], ["As", "4a", 0.0088, 0.1715, 0.3007], ["As", "4a", 0.2012, 0.103, 0.722], ["As", "4a", 0.3018, 0.3969, 0.1933]], "relaxed_in": "r²SCAN+rVV10", "starting_structure": "a calculated one from the Materials Project"}, "ground_state": {"method": "r²SCAN+rVV10", "program": "our DFT code", "energy_above_hull_meV_per_atom": 0, "magnetic_order": "none"}, "notes_on_the_results": {"notes": ["The basins leave out 3% of the cell, where the density is under 0.001 electrons per bohr³."]}, "run_times": {"this_property": ["Our DFT code, r²SCAN+rVV10 single point with Bader charges (22 atoms, 64 k-points): 74 s on 16 vCPUs (Intel Xeon)."]}}